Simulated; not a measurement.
{"formula": "Ba3(BO3)P", "space_group": "P6_3/mmc", "property": "point defect", "of": {"defect": "C on P's site"}, "method": {"name": "r²SCAN supercell at one k-point, searched from several starting structures in PBEsol, relaxed in VASP, given its energies by single points in our DFT code, corrected for its size, and set against HSE06's band edges", "program": "VASP 6.6.1 for the supercells' structures, with our DFT code for their energies, our DFT code for the band edges and the permittivity, and pydefect 0.10.1 for the correction", "known_error": "Twenty-four acceptors' levels were 0.26 eV from measured ones on average, and mostly too deep; formation energies were 0.5 eV off for Schottky and Frenkel pairs, nearly all in halides, and a like calculation of neutral oxygen vacancies was 0.8 eV off. All those tests but the oxygen vacancies' had VASP's energies for the supercells, and not our DFT code's. The cells weren't relaxed again in our DFT code, which would usually change the energies only slightly. A capture's relaxation and emission peak are more sensitive to that."}, "notes": ["Charges from +3 to −1 were calculated, in a supercell of 48 atoms whose images lie 9.6 Å apart. There, at one mean-value k-point, away from Γ, VASP relaxed 16 defect structures with PBEsol, and then, with r²SCAN, the best at each charge that the defect held. A relaxation stops, often at its first step in the second functional, once it is predicted to gain under 4 meV more in the first or 8 meV in the second, and that gain is counted. One that runs out of steps may have up to 50 meV left. The size correction (after Kumagai and Oba) uses a static permittivity of 14.5 to 15.4 by axis.", "O₂ is taken as no richer than at 1000 K and 1 bar, and all else is at 0 K.", "The remaining notes are on the crystal's structure and ground state.", "The gap in r²SCAN is typically 20 to 30% too narrow, by our tests."], "caution": "Some of these results are doubtful; see the notes after them.", "values": {"host_band_gap_eV": 2.27, "stable_charges": [2, 1, 0, -1], "transition_levels": [{"charges": "+2/+1", "above_valence_band_eV": 0.17, "below_conduction_band_eV": 2.1}, {"charges": "+1/0", "above_valence_band_eV": null, "below_conduction_band_eV": null}, {"charges": "0/-1", "above_valence_band_eV": 1.41, "below_conduction_band_eV": 0.86}], "formation_energy_with_fermi_level_at_valence_band_top_eV": {"+2": 2.21, "+1": null, "0": 3.14, "-1": 4.55}, "formation_energy_with_fermi_level_in_mid_gap_eV": 3.14, "growth_for_these_energies": {"favours_the_defect": "most", "chemical_potentials_from_elements_at_0_K_eV": {"C": -0.19, "P": -2.93}, "in_equilibrium_with": ["solid Ba₃(BO₃)₂ from our own calculations", "solid BaB₆ from the Materials Project", "solid BaO from the Materials Project", "solid BaBC₅ from our own calculations"]}, "unpaired_electrons": {"+2": 3, "+1": null, "0": 1, "-1": 0}, "capture_of_a_carrier": {"charge_before": -1, "captures": "hole", "zero_phonon_line_eV": 1.41, "relaxation_energy_eV": 0.69, "mean_phonon_energy_meV": 24, "huang_rhys_factor": 28.3, "classical_barrier_to_nonradiative_capture_eV": 0.19, "emission_peak_if_radiative_eV": 0.72, "emission_width_at_300_K_eV": 0.46}}, "structure": {"cell": {"a": 5.515, "c": 13.615}, "sites": [["Ba", "2b", 0, 0, 0.25], ["Ba", "4f", "1/3", "2/3", 0.5989], ["B", "2c", "1/3", "2/3", 0.25], ["P", "2a", 0, 0, 0], ["O", "6h", 0.4785, 0.957, 0.25]], "relaxed_in": "r²SCAN", "starting_structure": "a measured one from the Crystallography Open Database"}, "ground_state": {"method": "r²SCAN", "program": "our DFT code", "energy_above_hull_meV_per_atom": 0, "magnetic_order": "none"}, "notes_on_the_results": {"notes": ["Aligned by the mean electrostatic potential, HSE06's valence-band top lies 0.34 eV below r²SCAN's, and its conduction-band bottom 0.21 eV above r²SCAN's, whose gap is 1.73 eV with the supercell's settings. Unless it is said below, a deep level stays put while those edges move, so its depth changes by that edge's shift.", "The formation energies and levels are from single points in our DFT code with r²SCAN, at the same k-point, on the structures that VASP relaxed: the perfect cell's and the defect's at charges of +2, +1, 0 and −1. The elements' energies are our DFT code's too, as the chemical potentials are. The structures, the spins, the orbitals that decide which states count and the relaxation that follows a capture are VASP's. So are r²SCAN's own gap and band edges above.", "At a charge of −1, it has 5 Ba at 2.94 to 3.48 Å, where P had 8 Ba at 3.40 to 3.46 Å (of which 3 Ba are now 3.68 Å away). At a charge of 0, with one unpaired electron and 78% of the atoms' spin on one C, it has 6 Ba at 2.82 to 3.58 Å, where P had 8 Ba at 3.40 to 3.46 Å (of which 2 Ba are now 3.63 to 3.67 Å away). At a charge of +1, with two unpaired electrons and 86% of the atoms' spin on one C, it has 8 Ba at 3.21 to 3.59 Å, where P had 8 Ba at 3.40 to 3.46 Å. At a charge of +2, with three unpaired electrons and 89% of the atoms' spin on one C, it has 8 Ba at 3.55 to 3.59 Å, where P had 8 Ba at 3.40 to 3.46 Å.", "At a charge of −1 the defect can capture a hole from the valence-band top, which frees 1.41 eV. The atoms then move, by 4.2 amu^½ Å in mass-weighted distance, and give 0.69 eV to phonons, so the emission peaks at 0.72 eV. Of that relaxation, 0.28 eV is the correction for the cell's size, mostly for the ions' polarisation beyond it. The motion and its forces are only those within the cell. By the forces that set off that motion, the phonons' mean energy is 24 meV, and so the Huang–Rhys factor is 28. That makes the band 0.30 eV wide at half its height in the cold, and 0.46 eV at 300 K. The two states' parabolas cross 0.19 eV up, which is the classical barrier to capture without light. Any error in HSE06's gap passes into these energies. Stiff modes rule the phonons' mean energy, so the Huang–Rhys factor is a lower bound. In our tests in GaN, this method's emission peaks were 0.15 to 0.9 eV too low.", "That near the valence-band top, and at so high a charge, (+2/+1) may not lie in the gap at all, given the error of the correction for the cell's size.", "The level (+2/+1) lies inside r²SCAN's own valence band, and would leave the gap if it moved with that edge to HSE06's. Each charge's spin was chosen at a k-point that splits degenerate levels, and in PBEsol unless another came close there, so a higher one may be the true one. Only the nearest neighbours are listed, so longer bonds may be left out.", "With two or more holes, this defect may have a lower structure than the search found, since the atoms around it can then bond or move in more ways than were tried. So the values that this is likeliest to change aren't given, and the others are for the structures that were found."]}, "run_times": {"this_property": ["Our DFT code, r²SCAN single point, 6 runs: from 7 s (16 atoms, 32 k-points) to 91 s (48 atoms, 1 k-point, spin-polarised, charged cell) on 4 vCPUs, summing to 4.0 min.", "Our DFT code, HSE06 single point with band energies (16 atoms, 32 k-points, bands at 1 k-point): 40 s on 16 vCPUs (AMD EPYC).", "Our DFT code, r²SCAN single point with band energies (16 atoms, 81 k-points, bands at 4 k-points): 11 s on 4 vCPUs (AMD EPYC).", "Our DFT code, r²SCAN DFPT Γ-point phonons, permittivity and Born charges with their ground state (16 atoms, 50 k-points, further k-points of its own for the field's response): 51 s on 16 vCPUs (AMD EPYC).", "pydefect, finite-size charge corrections, 17 runs: 2 to 3 s each on 4 vCPUs, summing to 37 s.", "Its runs, timed or not, include those on the perfect crystal, and any on an element, but not those behind its hull of competing phases."]}}